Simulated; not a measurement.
{"series": "Capture at the levels of Ir_In in bixbyite In₂O₃", "what_changes": "the charge", "about": "These values are gathered from the members' own records, and the series may have further members that aren't given here. A pair of members is compared in the methods that have both. The methods disagree on it if two put it in opposite orders, each by more than any stated margin, and it's otherwise too close to tell if one is within that margin. Signs are counted likewise. A percentage is null where the mean size is within the margin. Agreement between methods doesn't show that they're right.", "quantities": [{"quantity": "the level above the valence band, in eV", "methods_and_checks": ["DFT, in supercells of 120 to 224 sites, with the screened hybrid HSE06, r²SCAN with 1/ε∞ of exact exchange (DD-r²SCAN), the middle-range hybrid HISS and plain r²SCAN. Each has its own band edges and its own curves, along the line between the two charges' minima. A small v is a vacancy. HSE06's levels passed their lab check, missing 55 measured ones, mostly in Si, Ge and GaN, by 0.13 eV on average (10% of the gap), while HISS's and r²SCAN's failed it. HSE06's differences within a host missed by 0.14 eV, nearly their own mean size, its only three in oxides were about 0.4 eV too shallow, and no gate oxide or silicon nitride was checked."], "members": [{"member": "(+3/+2)", "note": "It lies on site 1 of In's 2 kinds (6 O at a mean 2.18 Å in the crystal). Its own record has further notes. It's outside the gap in r²SCAN.", "HSE06": 0.32, "DD-r²SCAN": 0.7, "HISS": 0.5, "r²SCAN": -0.03}, {"member": "(+2/+1)", "note": "It lies on site 1 of In's 2 kinds (6 O at a mean 2.18 Å in the crystal).", "HSE06": 1.16, "DD-r²SCAN": 1.58, "HISS": 1.46, "r²SCAN": 0.68}, {"member": "(+1/0)", "note": "It lies on site 1 of In's 2 kinds (6 O at a mean 2.18 Å in the crystal). Its own record has further notes.", "HSE06": 2.14, "DD-r²SCAN": 2.6, "HISS": 2.56, "r²SCAN": 1.56}], "agreement": {"margin": 0.03, "all methods": {"on_each_member's_sign": {"disagree": 0}, "on_each_pair's_order": {"disagree": 0}}, "DD-r²SCAN against HSE06": {"on_each_member's_sign": {"disagree": 0}, "on_each_pair's_order": {"disagree": 0}, "mean_difference": 0.42, "mean_absolute_difference_as_percent_of_the_mean_size": 34.8, "mean_absolute_difference_in_changes_between_members_as_percent_of_their_mean_size": 4.4}, "HISS against HSE06": {"on_each_member's_sign": {"disagree": 0}, "on_each_pair's_order": {"disagree": 0}, "mean_difference": 0.3, "mean_absolute_difference_as_percent_of_the_mean_size": 24.9, "mean_absolute_difference_in_changes_between_members_as_percent_of_their_mean_size": 13.2}, "r²SCAN against HSE06": {"on_each_member's_sign": {"disagree": 0}, "on_each_pair's_order": {"disagree": 0}, "mean_difference": -0.47, "mean_absolute_difference_as_percent_of_the_mean_size": 39.0, "mean_absolute_difference_in_changes_between_members_as_percent_of_their_mean_size": 12.6}}}, {"quantity": "the mean of the two charges' relaxation energies, in eV", "methods_and_checks": ["DFT, in supercells of 120 to 224 sites, with the screened hybrid HSE06, r²SCAN with 1/ε∞ of exact exchange (DD-r²SCAN), the middle-range hybrid HISS and plain r²SCAN. Each has its own band edges and its own curves, along the line between the two charges' minima. A small v is a vacancy. These missed their lab check: 20 in HSE06, mostly in GaN, were too large by 0.17 eV on average (53% of their mean), as an offset and not a factor, though changes within a host were good to 28%."], "members": [{"member": "(+3/+2)", "note": "It lies on site 1 of In's 2 kinds (6 O at a mean 2.18 Å in the crystal). Its own record has further notes.", "DD-r²SCAN": 0.75, "HISS": 0.82, "r²SCAN": 0.53}, {"member": "(+2/+1)", "note": "It lies on site 1 of In's 2 kinds (6 O at a mean 2.18 Å in the crystal).", "HSE06": 0.76, "DD-r²SCAN": 0.81, "HISS": 0.88, "r²SCAN": 0.62}, {"member": "(+1/0)", "note": "It lies on site 1 of In's 2 kinds (6 O at a mean 2.18 Å in the crystal). Its own record has further notes.", "HSE06": 0.7, "DD-r²SCAN": 0.75, "HISS": 0.81, "r²SCAN": 0.6}]}, {"quantity": "the classical barrier to capturing an electron, in eV, where the level is in the gap and the curves give one under 2.5", "methods_and_checks": ["DFT, in supercells of 120 to 224 sites, with the screened hybrid HSE06, r²SCAN with 1/ε∞ of exact exchange (DD-r²SCAN), the middle-range hybrid HISS and plain r²SCAN. Each has its own band edges and its own curves, along the line between the two charges' minima. A small v is a vacancy. These missed their lab check: half of 16 in HSE06 were 0.12 to 2.3 eV where the measured activation energy is under 0.09, so a high one doesn't show that the real capture is slow."], "members": [{"member": "(+3/+2)", "note": "It lies on site 1 of In's 2 kinds (6 O at a mean 2.18 Å in the crystal). Its own record has further notes. HSE06's, DD-r²SCAN's and HISS's rest on an extended curve."}, {"member": "(+2/+1)", "note": "It lies on site 1 of In's 2 kinds (6 O at a mean 2.18 Å in the crystal). HSE06's, DD-r²SCAN's, HISS's and r²SCAN's rest on an extended curve.", "r²SCAN": 0.04}, {"member": "(+1/0)", "note": "It lies on site 1 of In's 2 kinds (6 O at a mean 2.18 Å in the crystal). Its own record has further notes.", "HSE06": 0.02, "DD-r²SCAN": 0.01, "HISS": 0.01}]}, {"quantity": "the classical barrier to capturing a hole, in eV, where the level is in the gap and the curves give one under 2.5", "methods_and_checks": ["DFT, in supercells of 120 to 224 sites, with the screened hybrid HSE06, r²SCAN with 1/ε∞ of exact exchange (DD-r²SCAN), the middle-range hybrid HISS and plain r²SCAN. Each has its own band edges and its own curves, along the line between the two charges' minima. A small v is a vacancy. These missed their lab check: half of 16 in HSE06 were 0.12 to 2.3 eV where the measured activation energy is under 0.09, so a high one doesn't show that the real capture is slow."], "members": [{"member": "(+3/+2)", "note": "It lies on site 1 of In's 2 kinds (6 O at a mean 2.18 Å in the crystal). Its own record has further notes.", "HSE06": 0.05, "DD-r²SCAN": 0.0, "HISS": 0.03}, {"member": "(+2/+1)", "note": "It lies on site 1 of In's 2 kinds (6 O at a mean 2.18 Å in the crystal). HSE06's, DD-r²SCAN's, HISS's and r²SCAN's rest on an extended curve.", "HSE06": 0.09, "r²SCAN": 0.01}, {"member": "(+1/0)", "note": "It lies on site 1 of In's 2 kinds (6 O at a mean 2.18 Å in the crystal). Its own record has further notes. HSE06's, DD-r²SCAN's, HISS's and r²SCAN's rest on an extended curve."}]}]}